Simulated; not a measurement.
{"formula": "Sc3NiSn2", "space_group": "Pnma", "property": "Bader charges", "method": {"name": "r²SCAN, with Bader's analysis of the density", "program": "our DFT code", "known_error": "In our tests on over 100 crystals, our DFT code's and VASP's mean charges of an element differed by 0.01 e in the median, and by about 0.3 e at most, in perchlorates, where our DFT code's match a calculation with all the electrons."}, "notes": ["Sites are numbered by element in the order of the structure's list, and are given only where an element's atoms differ by 0.05 e or more.", "A Bader charge is not an oxidation state: in a salt it's usually smaller, and in an alloy it also counts how the atoms share the space.", "Our own script averages the atoms' charges, and gives any maximum of the density on a bond between two like atoms of a non-metal or metalloid to those atoms.", "Electrons between the atoms, as in an electride, count as an atom's unless the density has a maximum there.", "The values leave out spin–orbit coupling."], "caution": "The crystal's structure or ground state is in some doubt; see the notes after the results.", "values": {"mean_charges_e": {"Sc": 1.43, "Ni": -1.05, "Sn": -1.62}, "charges_of_unlike_sites_e": {"Sc1": 1.48, "Sc2": 1.43, "Sc3": 1.37, "Sn1": -1.36, "Sn2": -1.87}, "mean_basin_volumes_Å3": {"Sc": 13.2, "Ni": 18.7, "Sn": 34.3}}, "structure": {"cell": {"a": 11.392, "b": 4.313, "c": 10.345}, "sites": [["Sc", "4c", 0.0564, 0.25, 0.1431], ["Sc", "4c", 0.2381, 0.25, 0.7982], ["Sc", "4c", 0.3569, 0.25, 0.0678], ["Ni", "4c", 0.1116, 0.25, 0.3995], ["Sn", "4c", 0.0006, 0.25, 0.6701], ["Sn", "4c", 0.321, 0.25, 0.5002]], "relaxed_in": "r²SCAN", "starting_structure": "a calculated one from the Alexandria database"}, "ground_state": {"method": "r²SCAN", "program": "our DFT code", "energy_above_hull_meV_per_atom": 41, "magnetic_order": "ferromagnetic", "kind_of_order_is_decided_in_this_method": false}, "notes_on_the_results": {"notes": ["The remaining notes are on the crystal's structure and ground state.", "The magnetic order is undecided, since the lowest states are too close to rank with confidence. DFT often gives a metal weak moments that the real one lacks, so this one's may not be real."]}, "run_times": {"this_property": ["Our DFT code, r²SCAN single point with Bader charges (24 atoms, 192 k-points, spin-polarised): 3.5 min on 16 vCPUs (Intel Xeon)."]}}